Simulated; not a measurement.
{"formula": "SeO2", "space_group": "Pmc2_1", "property": "lattice thermal conductivity", "of": {"temperature_K": 300}, "method": {"name": "the phonons' Boltzmann equation with three-phonon, four-phonon and isotope scattering, and wave-like tunnelling between branches, on forces from r²SCAN+rVV10", "program": "The DFT code, phono3py 4.13 and FourPhonon 1.3, with our own scripts for the force constants", "known_error": "Our test against measurement left out runs that failed such a check."}, "notes": ["An element's sites are numbered in the order in which the structure lists them.", "Wavevectors q are in the reciprocal axes of the conventional cell.", "The remaining notes are on the crystal's structure and ground state.", "The gap in r²SCAN+rVV10 is typically 20 to 30% too narrow, by our tests."], "caution": "Some of these results are doubtful; see the notes after them.", "structure": {"cell": {"a": 5.081, "b": 4.496, "c": 14.602}, "sites": [["Se", "2a", 0, 0.0252, 0], ["Se", "2a", 0, 0.4576, 0.2522], ["Se", "2b", 0.5, 0.1651, 0.6892], ["Se", "2b", 0.5, 0.4123, 0.9418], ["O", "2a", 0, 0.1024, 0.2321], ["O", "2a", 0, 0.3264, 0.474], ["O", "2b", 0.5, 0.0254, 0.5864], ["O", "2b", 0.5, 0.4428, 0.3397], ["O", "4c", 0.249, 0.4409, 0.669], ["O", "4c", 0.2502, 0.1366, 0.9195]], "relaxed_in": "r²SCAN+rVV10", "starting_structure": "a calculated one from the Materials Project"}, "values": {"conductivity_W_per_m_K": null}, "ground_state": {"method": "r²SCAN+rVV10", "program": "dft", "energy_above_hull_meV_per_atom": 0, "magnetic_order": "none"}, "notes_on_the_results": {"notes": ["The conductivity isn't settled, since much of the heat would pass by tunnelling between modes, which this method overestimates in a crystal of weakly bound layers, chains or molecules.", "The solution itself came to 1.60 W/(m K), as a mean over directions. That and the figures below may be far off, and count as no values. The force constants were fitted to the forces in 70 randomly displaced supercells, with Born charges found by perturbation theory with r²SCAN.", "By direction, the solution came to 2.92 W/(m K) along a, 1.25 along b and 0.64 along c. The lowest isn't settled, since much of it is tunnelling between modes, which this method overestimates across weakly bound layers or chains. The middle principal value, 1.25, may be too high, since 23% of it is tunnelling between modes, which this method overestimates across weakly bound chains or molecules.", "The heat capacity is 2.26 MJ/(m³ K). In displacements as large as classical thermal motion's, the cubic forces are 15% of the harmonic ones. The strongest bonds set that figure, which says little of a loosely held atom. Over all the modes, most of which carry little heat, the phonons' widths are on average 4.6% of their frequencies, and would be 2.8% without four-phonon scattering. Four-phonon collisions make 25% of the scattering of those that carry the heat.", "Half of the heat is carried by phonons below 87 cm⁻¹, and nine tenths below 589, in a spectrum that reaches 955 and whose widest gap runs from 355 to 497. Half is carried by free paths of over 1.9 nm, in modes that hold 7.2% of the heat capacity. Half is carried by phonons that are faster than 2.0 km/s, and half by those that live longer than 1.0 ps. These medians follow whichever modes still carry the heat, so more scattering can raise them.", "By frequency, in steps of 100 cm⁻¹ from zero, the shares of the heat are 52, 15, 11, 4, 0, 9 and 7%, with 2% above 700. By branch, counted from the lowest at each wavevector, the first 6 carry 9, 9, 6, 5, 7 and 2%, and the other 66 together 61%.", "These are the 8 modes with the largest shares of the heat on this mesh of 243 wavevectors, each with its number of equivalent wavevectors, its frequency, speed and lifetime, and their joint share: branch 3 at q = (0, 1/9, 0), ×2, 28 cm⁻¹, 3.5 km/s, 12 ps, 2.3%; branch 2 at q = (1/9, 1/9, 0), ×4, 28 cm⁻¹, 2.6 km/s, 12 ps, 2.1%; branch 5 at q = (0, 1/9, 1/3), ×4, 39 cm⁻¹, 2.8 km/s, 9.0 ps, 1.9%; branch 1 at q = (1/9, 1/9, 1/3), ×8, 23 cm⁻¹, 1.9 km/s, 7.4 ps, 1.2%; branch 5 at q = (1/9, 0, 0), ×2, 40 cm⁻¹, 3.6 km/s, 6.5 ps, 1.2%; branch 1 at q = (1/9, 1/9, 0), ×4, 20 cm⁻¹, 2.0 km/s, 11 ps, 1.1%; branch 4 at q = (1/9, 1/9, 1/3), ×8, 41 cm⁻¹, 2.4 km/s, 5.4 ps, 1.1%; branch 2 at q = (1/9, 0, 0), ×2, 13 cm⁻¹, 2.2 km/s, 15 ps, 1.0%. The modes nearest Γ also stand for the longer waves that the mesh misses, so their shares, and those of the lowest frequencies, depend on the mesh. The four-phonon rates are sampled at random, so the lifetime and share of a mode that is scattered mostly that way can be far off.", "It would be 36% higher without four-phonon scattering, 1% higher with one isotope of each element, and 1% lower by relaxation times, which treat every collision as resisting the flow. Tunnelling between modes gives 22% of it, or 0.36 W/(m K), which is left out of the shares of the heat above. Our own correction for the longest sound waves, which phono3py's mesh samples poorly, gives 6% of the conductivity. In grains of 100 nm, whose walls scatter every phonon, it is 1.52 W/(m K), or 95% as much. Of the heat in those grains, tunnelling aside, half is carried below 103 cm⁻¹ and nine tenths below 595, and the lowest three branches carry 22%. Tunnelling isn't calculated again for the mean values without four-phonon scattering, with one isotope of each element and in grains, but is held at 0.36 W/(m K).", "By the fitted force constants, the lowest optical mode at Γ is 32 cm⁻¹, moving the atoms mostly along a, with 74% of its kinetic energy on Se (28% on Se1 and 25% on Se4) and 26% on O; and the lowest mode of the waves that double the cell, at q = (0, 0, 1/2), is 16 cm⁻¹, moving the atoms mostly along b, with 71% of its kinetic energy on Se (19% on Se4 and 18% on Se1) and 29% on O. Under 40 cm⁻¹ the fit can be off by tens of cm⁻¹, and can hide a weak instability.", "At 300 K its phonons are strongly damped. Heat then also shifts their frequencies, which is left out, and can change the value by a third or more. The widths and the four-phonon share may be too high, and the conductivity too low, since the crystal has stiff bonds, with phonons up to 955 cm⁻¹, and where such bonds swing, as in a molecular ion, this method can overstate four-phonon scattering.", "In its harmonic spectrum, by frozen waves, a mode at Γ or on the zone's boundary is too soft, beside the calculation's noise, to be sure of its frequency or that it's real."]}, "run_times": {"this_property": ["Drawing of randomly displaced supercells: 3 s on 4 vCPUs (AMD EPYC).", "r²SCAN+rVV10 single point, 74 runs: from 7 s (72 atoms, 4 k-points) to 40 s (120 atoms, 2×2×2 k-mesh) on 16 vCPUs, summing to 21 min.", "r²SCAN DFPT permittivity and Born charges with their ground state (24 atoms, 32 k-points, further k-points of its own for the field's response): 28 s on 16 vCPUs (AMD EPYC).", "phono3py and FourPhonon, phonon Boltzmann transport with three-phonon scattering and randomly sampled four-phonon processes, after a fit of force constants to given forces (24 atoms, 243 three-phonon q-points): 9.0 min on 16 vCPUs (AMD EPYC).", "Together these used 8.2 vCPU-hours."]}}